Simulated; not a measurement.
{"formula": "NaC2N3", "space_group": "P2_1/c", "property": "orbital make-up of the electronic states", "method": {"name": "r²SCAN, with Löwdin's projections of the states", "program": "our DFT code", "known_error": "In our tests on 61 crystals, our DFT code and VASP agreed within 0.05 eV on a centre and 1 point on a share nine times in ten, but another choice of orbitals often changes a share by 10 to 60% of itself, and typically moves a centre by 0.1 eV, or by 0.3 for an early metal's d and 0.7 for a metal's p."}, "notes": ["Our DFT code projects the states on free atoms' orbitals, made orthogonal by Löwdin's method, and our own script averages over energy, so counts and shares are approximate.", "A shell's centre is the mean energy of the middle 80% of its filled states, over all its element's atoms, and its marks are the means around their 10% and 90% points. Its count includes its share of the bonds, so a formally empty shell has one too.", "What a shell has below the lowest energy that is counted, as in the 2s bands of N, O and F, is left out, so its count can be short.", "Energies are from the valence-band top, and states are counted down to −12 eV. A shell may have gaps between its marks, so its centre is a mean and needn't be a level. Weight in a distant band can pull a mark far out, and the centre too.", "The shares of the highest filled and the lowest empty state are means over any states that are degenerate with them. Those within 0.3 eV can differ, since a flatter band nearby can outweigh that state.", "The rest of the states lies in shells that aren't named, such as most elements' outer s, or in no orbital, as between the atoms. Most metals' empty p shells aren't projected on, so their neighbours' counts and shares take in part of that weight.", "The remaining notes are on the crystal's structure and ground state.", "The gap in r²SCAN is typically 20 to 30% too narrow, by our tests."], "caution": "The crystal's structure or ground state is in some doubt; see the notes after the results.", "values": {"filled_shells": {"C 2p": {"electrons_per_atom": 2.0, "centre_eV": -5.29, "lower_mark_eV": -9.5, "upper_mark_eV": -2.5}, "N 2p": {"electrons_per_atom": 3.7, "centre_eV": -3.21, "lower_mark_eV": -8.2, "upper_mark_eV": -0.4}}, "shares_within_0.3_eV_of_the_valence_band_top_percent": {"N 2p": 98, "C 2p": 1, "the rest": 2}, "shares_within_0.3_eV_of_the_conduction_band_bottom_percent": {"C 2p": 56, "N 2p": 39, "the rest": 5}, "shares_of_the_highest_filled_state_percent": {"N 2p": 98, "C 2p": 1, "the rest": 1}, "shares_of_the_lowest_empty_state_percent": {"C 2p": 54, "N 2p": 41, "the rest": 5}}, "structure": {"cell": {"a": 3.532, "b": 23.23, "c": 11.024, "beta": 98.72}, "sites": [["Na", "4e", 0.117, 0.0106, 0.3535], ["Na", "4e", 0.2385, 0.6128, 0.5723], ["Na", "4e", 0.3382, 0.2439, 0.5094], ["C", "4e", 0.0761, 0.2077, 0.7682], ["C", "4e", 0.2088, 0.7053, 0.2729], ["C", "4e", 0.2989, 0.029, 0.1211], ["C", "4e", 0.3754, 0.6474, 0.1232], ["C", "4e", 0.4421, 0.0944, 0.5308], ["C", "4e", 0.47, 0.6176, 0.3225], ["N", "4e", 0.0585, 0.7454, 0.8133], ["N", "4e", 0.2005, 0.5171, 0.6459], ["N", "4e", 0.2135, 0.1725, 0.8378], ["N", "4e", 0.2279, 0.6983, 0.1526], ["N", "4e", 0.3238, 0.0519, 0.569], ["N", "4e", 0.3385, 0.6676, 0.3617], ["N", "4e", 0.4011, 0.0794, 0.0878], ["N", "4e", 0.4251, 0.6422, 0.0042], ["N", "4e", 0.4801, 0.6043, 0.2036]], "relaxed_in": "r²SCAN", "starting_structure": "a calculated one from the Materials Project"}, "ground_state": {"method": "r²SCAN", "program": "our DFT code", "energy_above_hull_meV_per_atom": 37, "magnetic_order": "none"}, "notes_on_the_results": {"notes": ["The remaining notes are on the crystal's structure and ground state.", "Learned potentials relaxed some other structures of this formula and put them higher, and DFT didn't calculate them, so one may still be lower."]}, "run_times": {"this_property": ["Our DFT code, r²SCAN single point with density of states (72 atoms, 63 k-points, 240-point k-mesh for the density of states): 6.2 min on 16 vCPUs (Intel Xeon)."]}}